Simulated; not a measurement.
{"material": "amorphous SiO₂/largely crystalline HfO₂ with an oxide layer of 75% U and 25% Al", "family": "dipole layers between amorphous silica and largely crystalline hafnia", "design": {"dopant": "U", "codopant": "Al", "share": 25}, "added_cations_1e14_per_cm2": {"Al": 1.81, "U": 5.44}, "method": "Learned potentials made this structure. NEP89 quenched the two films, and PET-MAD relaxed them, and then, with every mass set to 25 u, melted the middle of the stack at 5000 K, held it at 3200 K for 4.5 ps, cooled it to 1400 K in 9 ps and then to 100 K, and relaxed it. r²SCAN at 500 eV (PAW, Γ point, dipole correction) then relaxed it for up to 12 steps, towards 0.12 eV/Å. Atoms tagged 0 stayed where the potentials put them, and those tagged 2 moved as one body. The undoped stacks' and crystalline oxides' values were calculated beforehand in the DFT code, with the same PAW files. A threshold shift is the vacuum step of a blank, which is the same stack with a layer of HfO₂, less this stack's.", "check_against_measurements": "This method missed its check: for six elements, differences between mean shifts were 0.32 V off, where 0.25 was allowed and predicting no change gives 0.44. That supports a large change's direction, and not its size. The other quantities are unchecked. Measured with Al alone, in other stacks: +40 mV for each 10¹⁴/cm² (Suarez-Segovia et al., IEEE Electron Device Letters), and +0.12 V for 0.56 nm of its oxide (Zheng et al., IEEE Transactions on Electron Devices, 2022). No measured shift was compared for U.", "limits": "There is no silicon channel, gate metal or fixed charge, and the layer was put at the interface by hand. The potentials have no explicit long-range electrostatics. PET-MAD's energies favour large dipoles more than r²SCAN's do, so it probably exaggerates differences between layers. The slab's free faces can set its gap. The melt's height is fixed by an assumed volume for each oxide, which the added thickness mostly repeats.", "note": "This is one small glass. Its step scatters from glass to glass by 0.6 to 1.2 V, depending on the layer, so only the mean of many is a prediction. A state's shares are as the DFT code divides it among the atoms, and another division would give other shares.", "zero_of_the_shifts": "The blank only adds HfO₂ to HfO₂, which should shift nothing, yet its vacuum step lies 0.26 ± 0.05 V from that of the stack with no layer, for an unknown cause. So the zero of these shifts is unsure by about that much, and those from the blank were mostly more negative than the measured ones. This layer's mean shift is negative from the blank and positive from the stack with no layer, so the calculation doesn't show which way it moves a threshold.", "threshold_shift_of_all_cells_V": {"mean": -0.113, "standard_error": 0.063, "cells": 118, "mean_from_the_stack_with_no_layer": 0.161}, "r2SCAN": {"vacuum_step_hafnia_less_silica_eV": -1.54, "slab_gap_eV": 1.924, "highest_filled_state_shares": {"O": 0.95, "Si": 0.0, "Hf": 0.04, "U": 0.0, "Al": 0.0}, "lowest_empty_state_shares": {"O": 0.07, "Si": 0.0, "Hf": 0.0, "U": 0.93, "Al": 0.0}, "threshold_shift_V": 0.806, "largest_force_left_eV_per_angstrom": 0.047, "dopants": {"Al": {"effective_coordination_number": 4.28, "oxygen_bond_angstrom": 1.792, "share_of_its_oxygens_on_Si": 0.56, "share_of_its_oxygens_on_Hf": 0.44}, "U": {"effective_coordination_number": 3.83, "oxygen_bond_angstrom": 1.952, "share_of_its_oxygens_on_Si": 0.39, "share_of_its_oxygens_on_Hf": 0.3}}, "Si_O_Si_bridges": 39, "oxygens_on_one_Si": 18, "O_O_bonds": 0}, "structure_from_the_learned_potentials": {"cell_angstrom": [10.5, 10.5, 30.0], "elements": "O O Si O O O O O O O Si O O O Si Si O O Si Si O O Si Si O O Si O Si Si O Si Si Si Si Si O Si Si O Si O Si O O O O O Si O O O O O O Si O O O O O O O Si O O Si O O O O O O Hf Hf Hf O O O Hf O O O O O Hf O O O Hf Hf Hf O O O Hf O O O O O Hf O O O O O O O Hf O O O O Hf O Hf O O Hf Hf O O O Hf O O O O O Hf O Hf Hf Hf Hf O Hf O O O Hf O Hf O O O O O O U U O O O O O U O O Al U U O O O O U Al O O O O", "tags": "10100010110100101111011010000011100011111111101011110000100000100001011122112221211122111112122221211212212122121111121221112222222111121112222111111111111111111111111111111", "positions_angstrom": [[7.287, 0.043, 10.941], [10.096, 2.97, 6.043], [2.851, 9.545, 10.223], [10.276, 7.886, 8.166], [8.275, 9.634, 7.523], [0.673, 5.413, 7.284], [9.317, 1.708, 11.582], [6.567, 9.819, 5.378], [1.171, 6.472, 9.803], [8.097, 5.177, 10.396], [7.968, 6.648, 6.392], [1.951, 7.512, 20.84], [10.433, 0.871, 7.587], [6.603, 4.826, 8.384], [9.789, 9.555, 13.937], [10.237, 1.318, 6.033], [6.782, 2.099, 12.323], [3.585, 6.251, 11.517], [9.391, 5.004, 13.981], [2.441, 3.449, 12.334], [8.426, 7.992, 5.536], [3.602, 0.485, 10.395], [2.605, 9.283, 17.471], [3.906, 7.888, 7.942], [2.468, 5.126, 16.428], [9.047, 0.356, 5.408], [1.273, 0.52, 8.418], [5.052, 3.951, 6.562], [8.095, 9.594, 5.91], [8.754, 8.41, 8.474], [7.537, 2.623, 9.82], [7.308, 8.875, 15.52], [3.312, 1.992, 9.798], [2.573, 0.771, 5.878], [4.541, 2.48, 7.013], [5.128, 10.182, 6.043], [2.374, 8.699, 11.528], [6.717, 6.151, 14.293], [8.116, 9.17, 11.244], [10.199, 9.17, 19.165], [7.837, 6.118, 11.7], [9.002, 9.417, 12.541], [7.776, 1.635, 11.132], [3.325, 3.045, 11.028], [0.05, 7.216, 17.075], [2.347, 10.496, 7.314], [4.943, 4.266, 17.276], [4.578, 6.407, 7.793], [7.939, 4.08, 9.196], [7.813, 1.762, 14.993], [6.63, 5.718, 12.713], [7.692, 3.583, 17.286], [7.896, 7.128, 7.961], [5.435, 1.147, 6.725], [3.135, 2.264, 6.217], [9.962, 4.317, 7.005], [1.406, 4.664, 11.965], [4.354, 2.448, 8.62], [2.32, 7.533, 7.703], [6.473, 6.124, 6.035], [8.878, 5.3, 6.282], [1.109, 0.936, 5.198], [3.896, 8.6, 9.398], [0.96, 6.769, 8.178], [9.624, 3.639, 8.452], [4.681, 8.892, 6.928], [5.628, 5.337, 7.185], [1.828, 1.894, 9.111], [3.78, 10.468, 5.119], [8.997, 8.982, 9.924], [7.583, 0.631, 17.848], [1.386, 9.861, 9.534], [5.781, 5.657, 22.87], [7.036, 2.155, 24.452], [1.692, 4.266, 18.076], [6.081, 2.275, 20.796], [8.504, 5.659, 23.057], [5.782, 2.155, 22.87], [5.744, 0.406, 24.827], [3.553, 7.348, 19.39], [5.742, 7.412, 24.826], [4.521, 0.458, 21.22], [1.741, 0.816, 20.652], [3.053, 7.716, 17.338], [0.489, 3.907, 24.818], [9.62, 7.407, 23.345], [5.717, 3.598, 14.402], [4.62, 7.786, 21.104], [5.127, 1.681, 19.066], [3.227, 2.054, 20.018], [9.516, 7.184, 19.034], [7.038, 9.154, 24.452], [10.341, 1.125, 16.502], [3.256, 2.158, 23.066], [5.784, 9.152, 22.868], [9.619, 3.907, 23.344], [0.49, 0.406, 24.819], [7.832, 6.303, 18.535], [8.506, 9.156, 23.058], [6.966, 3.819, 20.059], [7.166, 0.525, 20.775], [4.368, 7.41, 23.356], [1.442, 9.457, 16.366], [8.185, 7.405, 24.875], [2.931, 3.907, 24.878], [7.596, 8.606, 19.771], [5.743, 3.909, 24.827], [7.369, 8.281, 16.994], [8.183, 3.907, 24.87], [1.781, 9.156, 24.452], [2.702, 5.57, 19.409], [0.489, 7.407, 24.819], [0.007, 3.743, 17.163], [9.878, 4.006, 21.308], [6.5, 4.809, 18.469], [2.361, 2.314, 15.571], [0.122, 2.248, 20.773], [0.532, 5.651, 22.862], [9.942, 7.18, 21.027], [1.782, 5.655, 24.45], [7.038, 5.657, 24.451], [5.316, 9.176, 18.763], [5.146, 1.88, 16.111], [9.551, 1.821, 19.14], [9.619, 0.408, 23.346], [3.254, 9.16, 23.066], [2.93, 0.408, 24.881], [3.254, 5.659, 23.064], [0.529, 2.155, 22.864], [8.185, 0.406, 24.873], [4.37, 0.408, 23.357], [9.832, 0.273, 21.23], [8.62, 10.49, 19.47], [1.022, 9.36, 20.702], [5.78, 9.409, 20.776], [4.37, 3.91, 23.355], [3.616, 10.431, 16.952], [5.541, 0.471, 17.431], [4.362, 3.351, 21.094], [0.531, 9.152, 22.864], [8.502, 2.156, 23.058], [1.783, 2.157, 24.45], [2.928, 7.407, 24.879], [1.037, 5.618, 20.849], [1.659, 3.502, 20.339], [7.466, 7.676, 11.349], [9.224, 5.896, 12.573], [1.565, 2.18, 12.83], [0.275, 8.302, 14.074], [2.458, 9.31, 19.111], [1.292, 7.137, 15.613], [1.855, 6.684, 11.79], [3.297, 4.044, 13.602], [5.372, 5.967, 15.155], [8.029, 5.325, 14.848], [9.648, 3.422, 13.833], [2.487, 6.881, 14.182], [2.369, 0.654, 14.859], [2.675, 2.586, 18.215], [4.308, 1.244, 13.656], [10.291, 2.027, 12.977], [6.107, 1.515, 14.224], [9.075, 2.331, 16.892], [0.157, 5.548, 19.084], [0.073, 0.489, 13.908], [7.043, 7.754, 14.379], [0.173, 5.628, 14.724], [4.181, 4.214, 15.459], [6.595, 7.797, 18.455], [6.147, 10.032, 15.545], [8.716, 9.582, 15.148], [5.37, 6.528, 18.76], [2.734, 9.651, 14.031]]}, "structure_after_r2SCAN": {"cell_angstrom": [10.5, 10.5, 30.0], "elements": "O O Si O O O O O O O Si O O O Si Si O O Si Si O O Si Si O O Si O Si Si O Si Si Si Si Si O Si Si O Si O Si O O O O O Si O O O O O O Si O O O O O O O Si O O Si O O O O O O Hf Hf Hf O O O Hf O O O O O Hf O O O Hf Hf Hf O O O Hf O O O O O Hf O O O O O O O Hf O O O O Hf O Hf O O Hf Hf O O O Hf O O O O O Hf O Hf Hf Hf Hf O Hf O O O Hf O Hf O O O O O O U U O O O O O U O O Al U U O O O O U Al O O O O", "tags": "10100010110100101111011010000011100011111111101011110000100000100001011122112221211122111112122221211212212122121111121221112222222111121112222111111111111111111111111111111", "positions_angstrom": [[7.183, -0.006, 10.743], [10.096, 2.97, 6.043], [2.846, 9.539, 10.206], [10.276, 7.886, 8.166], [8.275, 9.634, 7.523], [0.673, 5.413, 7.284], [9.212, 1.618, 11.47], [6.567, 9.819, 5.378], [1.147, 6.469, 9.796], [8.103, 5.126, 10.358], [7.968, 6.648, 6.392], [1.818, 7.468, 20.692], [10.433, 0.871, 7.587], [6.603, 4.826, 8.384], [9.666, 9.501, 13.849], [10.237, 1.318, 6.033], [6.674, 2.014, 12.17], [3.44, 6.214, 11.493], [9.264, 4.993, 13.862], [2.341, 3.43, 12.268], [8.426, 7.992, 5.536], [3.585, 0.486, 10.403], [2.505, 9.234, 17.324], [3.906, 7.888, 7.942], [2.382, 5.066, 16.292], [9.047, 0.356, 5.408], [1.273, 0.52, 8.418], [5.052, 3.951, 6.562], [8.095, 9.594, 5.91], [8.754, 8.41, 8.474], [7.489, 2.584, 9.695], [7.188, 8.807, 15.394], [3.303, 1.989, 9.785], [2.573, 0.771, 5.878], [4.541, 2.48, 7.013], [5.128, 10.182, 6.043], [2.368, 8.653, 11.487], [6.578, 6.103, 14.16], [7.991, 9.142, 11.158], [10.079, 9.1, 19.048], [7.742, 6.106, 11.596], [8.73, 9.427, 12.538], [7.686, 1.57, 10.977], [3.288, 3.057, 11.003], [-0.007, 7.147, 16.961], [2.347, 10.496, 7.314], [4.868, 4.244, 17.181], [4.578, 6.407, 7.793], [7.938, 4.053, 9.145], [7.753, 1.69, 14.808], [6.519, 5.675, 12.577], [7.585, 3.54, 17.211], [7.896, 7.128, 7.961], [5.435, 1.147, 6.725], [3.135, 2.264, 6.217], [9.962, 4.317, 7.005], [1.327, 4.672, 11.921], [4.354, 2.448, 8.62], [2.32, 7.533, 7.703], [6.473, 6.124, 6.035], [8.878, 5.3, 6.282], [1.109, 0.936, 5.198], [3.906, 8.608, 9.392], [0.96, 6.769, 8.178], [9.624, 3.639, 8.452], [4.681, 8.892, 6.928], [5.628, 5.337, 7.185], [1.822, 1.896, 9.1], [3.78, 10.468, 5.119], [9.015, 8.938, 9.946], [7.467, 0.544, 17.733], [1.38, 9.86, 9.531], [5.677, 5.602, 22.733], [6.931, 2.1, 24.315], [1.575, 4.218, 17.931], [5.976, 2.199, 20.676], [8.4, 5.604, 22.92], [5.677, 2.1, 22.732], [5.639, 0.351, 24.689], [3.43, 7.291, 19.261], [5.638, 7.356, 24.689], [4.419, 0.409, 21.076], [1.632, 0.772, 20.475], [2.974, 7.675, 17.178], [0.385, 3.852, 24.681], [9.516, 7.352, 23.208], [5.647, 3.554, 14.265], [4.491, 7.736, 20.972], [5.038, 1.627, 18.924], [3.123, 2.016, 19.853], [9.408, 7.115, 18.908], [6.934, 9.098, 24.315], [10.15, 0.991, 16.472], [3.152, 2.103, 22.929], [5.68, 9.097, 22.731], [9.514, 3.852, 23.207], [0.385, 0.351, 24.682], [7.72, 6.246, 18.412], [8.401, 9.101, 22.921], [6.886, 3.752, 19.987], [7.06, 0.454, 20.668], [4.264, 7.355, 23.219], [1.326, 9.391, 16.226], [8.081, 7.35, 24.738], [2.826, 3.852, 24.741], [7.461, 8.544, 19.641], [5.638, 3.854, 24.69], [7.183, 8.183, 16.852], [8.079, 3.852, 24.733], [1.676, 9.101, 24.314], [2.569, 5.528, 19.263], [0.384, 7.352, 24.682], [-0.09, 3.612, 17.017], [9.79, 3.953, 21.17], [6.415, 4.75, 18.411], [2.16, 2.223, 15.43], [0.014, 2.196, 20.637], [0.428, 5.596, 22.725], [9.81, 7.095, 20.892], [1.678, 5.6, 24.313], [6.933, 5.602, 24.314], [5.194, 9.13, 18.626], [5.078, 1.87, 15.995], [9.395, 1.758, 19.029], [9.515, 0.353, 23.209], [3.149, 9.104, 22.929], [2.825, 0.353, 24.744], [3.15, 5.604, 22.927], [0.424, 2.1, 22.727], [8.081, 0.351, 24.736], [4.266, 0.353, 23.22], [9.734, 0.213, 21.092], [8.505, 10.411, 19.37], [0.919, 9.32, 20.562], [5.665, 9.346, 20.65], [4.266, 3.854, 23.218], [3.508, 10.385, 16.787], [5.435, 0.406, 17.316], [4.256, 3.286, 20.943], [0.426, 9.097, 22.727], [8.398, 2.101, 22.92], [1.678, 2.102, 24.313], [2.824, 7.352, 24.742], [0.909, 5.555, 20.71], [1.546, 3.438, 20.164], [7.337, 7.645, 11.203], [9.117, 5.956, 12.507], [1.445, 2.147, 12.696], [0.193, 8.255, 13.886], [2.338, 9.257, 18.955], [1.203, 7.09, 15.493], [1.736, 6.697, 11.784], [3.173, 3.98, 13.563], [5.231, 5.877, 15.023], [7.897, 5.292, 14.724], [9.539, 3.429, 13.638], [2.396, 6.82, 14.054], [2.273, 0.586, 14.704], [2.631, 2.586, 18.038], [4.189, 1.217, 13.564], [10.17, 1.984, 12.86], [6.022, 1.476, 14.081], [8.926, 2.239, 16.817], [0.025, 5.474, 18.944], [-0.05, 0.443, 13.808], [6.87, 7.711, 14.243], [0.028, 5.612, 14.657], [4.108, 4.104, 15.385], [6.464, 7.727, 18.335], [6.071, 10.012, 15.399], [8.652, 9.436, 15.107], [5.253, 6.465, 18.671], [2.673, 9.577, 13.921]]}, "run_times": ["melt and quench of 2 cells with the learned potential PET-MAD, 64 runs (173 atoms): 2,999 to 6,741 s each on 4 vCPUs (AMD EPYC, Intel Xeon).", "r²SCAN relaxation, 126 runs (173 atoms): 633 to 6,068 s each on 16 vCPUs (AMD EPYC, Intel Xeon).", "HSE06 single point, 4 runs (173 atoms): 687 to 966 s each on 16 vCPUs (AMD EPYC, Intel Xeon)."]}